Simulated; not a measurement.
{"formula": "Na3PaO4", "space_group": "Fmmm", "property": "refractive index and optical absorption", "method": {"name": "r²SCAN by independent particles, moved to HSE06's gap, without excitons, local fields, phonons or spin–orbit coupling", "program": "dft", "known_error": "In our tests on 54 crystals with direct gaps over 1.2 eV, it missed the refractive index measured below the gap by 3% on average, while Abbe numbers were about a quarter too high, and absorption near the edge was often only half the measured."}, "notes": ["If p, d or f levels of Pa form a band edge, spin–orbit coupling mixes them, which can brighten a weak or forbidden transition, though not one that parity forbids, and can shrink the spread between polarisations. r²SCAN misplaces the f levels of Pa, so the transitions from or to them are unreliable.", "The onsets share the error of HSE06's gap. In our three tests on gaps that end in an empty f level, HSE06 without spin–orbit coupling lay 0 to 1.1 eV above the measured optical gap.", "Coordinates of k are in the reciprocal axes of the conventional cell.", "The remaining notes are on the crystal's structure and ground state.", "Few compounds of Pa have been made, so a missing competing phase is likelier than usual.", "Where empty 5f levels set the gap, that in r²SCAN can be far narrower than a hybrid functional's, and we haven't tested it against measurement.", "With spin–orbit coupling a gap in r²SCAN is usually too narrow, so it needn't be nearer the real one than the gap without."], "caution": "Some of these results are doubtful; see the notes after them.", "values": {"refractive_index_at_long_wavelengths": 1.77, "electronic_permittivity": 3.15, "refractive_index_at_589_nm": 1.8, "refractive_index_at_589_nm_by_polarisation": {"along a": 1.75, "along b": 1.86, "along c": 1.79}, "birefringence_at_long_wavelengths": 0.112, "birefringence_at_589_nm": 0.116, "abbe_number": 43, "onset_of_direct_absorption_at_1_per_μm_eV": 5.47, "onset_above_band_gap_eV": 0.44, "onset_of_direct_absorption_at_10_per_μm_eV": 6.23, "direct_absorption_at_589_nm_per_μm": 0, "efficiency_of_an_ideal_solar_cell_0.5_μm_thick_by_direct_absorption_percent": 0.0}, "structure": {"cell": {"a": 6.709, "b": 9.566, "c": 13.48}, "sites": [["Na", "8e", 0.25, 0.25, 0], ["Na", "8f", 0.25, 0.25, 0.25], ["Na", "8i", 0, 0, 0.1151], ["Pa", "8i", 0, 0, 0.3674], ["O", "8d", 0.25, 0, 0.25], ["O", "8g", 0.2831, 0, 0], ["O", "16m", 0, 0.2128, 0.3726]], "relaxed_in": "r²SCAN", "starting_structure": "a guess, made by putting other elements into another crystal's structure, and relaxing or resizing it with learned potentials"}, "ground_state": {"method": "r²SCAN", "program": "dft", "energy_above_hull_meV_per_atom": 0, "magnetic_order": "none"}, "notes_on_the_results": {"notes": ["Every transition is moved up by 1.67 eV, which makes the least direct gap 5.12 eV, as in HSE06. The band gap in HSE06 is 5.03 eV, and without phonons nothing is absorbed between the two.", "The transition across r²SCAN's least direct gap, at the zone-boundary point k = (0, 1, 0), is forbidden or nearly so: its Kane energy 2|p|²/m is under 0.01 eV. The first transition at that point whose mean Kane energy is 1 eV or more lies 2.27 eV higher.", "Direct absorption that is under 1 per μm, but can still matter in a thick piece, begins at the least direct gap of 5.12 eV.", "Some polarisation reaches 1 per μm at 5.44 eV, and at 5.65 eV all of them do, a spread of 0.21 eV. By axis, it is first reached at 5.47 eV along a, 5.44 eV along b and 5.65 eV along c.", "Up to 12 eV, the mean ε₂, smoothed by 0.1 eV, has peaks of 3.0 at 7.4 eV and 5.7 at 9.6 eV.", "Spin–orbit coupling, which is left out, narrows the least direct gap by 0.31 eV, and may move the onsets by as much."]}, "run_times": {"this_property": ["HSE06 single point with band energies (16 atoms, 32 k-points, bands at 1 k-point): 41 s on 16 vCPUs (Intel Xeon).", "r²SCAN single point with independent-particle optics (16 atoms, 105 k-points, 136 bands, k·p interpolation between the k-points): 87 s on 4 vCPUs (Intel Xeon).", "r²SCAN single point with independent-particle optics (16 atoms, 105 k-points, 1 k-point for the optics, 50 empty bands): 26 s on 4 vCPUs (Intel Xeon).", "Together these used 18 vCPU-minutes."]}}